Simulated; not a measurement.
{"material": "amorphous SiO₂/largely crystalline HfO₂ with an oxide layer of 75% Ge and 25% Dy", "family": "dipole layers between amorphous silica and largely crystalline hafnia", "design": {"dopant": "Dy", "codopant": "Ge", "share": 75}, "added_cations_1e14_per_cm2": {"Dy": 1.81, "Ge": 5.44}, "method": "Learned potentials made this structure. NEP89 quenched the two films, and PET-MAD relaxed them, and then, with every mass set to 25 u, melted the middle of the stack at 5000 K, held it at 3200 K for 4.5 ps, cooled it to 1400 K in 9 ps and then to 100 K, and relaxed it. r²SCAN in our DFT code at 500 eV (PAW, Γ point, dipole correction) then relaxed it for up to 12 steps, towards 0.12 eV/Å. Atoms tagged 0 stayed where the potentials put them, and those tagged 2 moved as one body. The undoped stacks' and crystalline oxides' values were calculated beforehand in our DFT code, with the same PAW files. A threshold shift is the vacuum step of a blank, which is the same stack with a layer of HfO₂, less this stack's. The learned potential is poor for open 4f shells, so it melted Y in place of Dy, and only the DFT relaxation tells the two apart. There Dy is trivalent, with its 4f electrons held in the core, so their levels are left out of the gap.", "check_against_measurements": "This method missed its check: for six elements, differences between mean shifts were 0.32 V off, where 0.25 was allowed and predicting no change gives 0.44. That supports a large change's direction, and not its size. The other quantities are unchecked. Measured with Dy alone, in other stacks: about −0.25 V from a 1 nm cap, of which an unknown share reached the interface (Van Elshocht et al., Journal of Vacuum Science and Technology B 27, 209, 2009). No measured shift was compared for Ge.", "limits": "There is no silicon channel, gate metal or fixed charge, and the layer was put at the interface by hand. The potentials have no explicit long-range electrostatics. PET-MAD's energies favour large dipoles more than r²SCAN's do, so it probably exaggerates differences between layers. The slab's free faces can set its gap. The melt's height is fixed by an assumed volume for each oxide, which the added thickness mostly repeats.", "note": "This is one small glass. Its step scatters from glass to glass by 0.6 to 1.2 V, depending on the layer, so only the mean of many is a prediction. A state's shares are as our DFT code divides it among the atoms, and another division would give other shares.", "caution": "Some of these results are doubtful; see the notes after them.", "zero_of_the_shifts": "The blank only adds HfO₂ to HfO₂, which should shift nothing, yet its vacuum step lies 0.26 ± 0.05 V from that of the stack with no layer, for an unknown cause. So the zero of these shifts is unsure by about that much, and those from the blank were mostly more negative than the measured ones. This layer's mean shift is negative from the blank and positive from the stack with no layer, so the calculation doesn't show which way it moves a threshold.", "threshold_shift_of_all_cells_V": {"mean": -0.14, "standard_error": 0.072, "cells": 127, "mean_from_the_stack_with_no_layer": 0.128}, "r2SCAN": {"vacuum_step_hafnia_less_silica_eV": -1.388, "slab_gap_eV": 4.186, "highest_filled_state_shares": {"Si": 0.0, "O": 0.95, "Hf": 0.05, "Ge": 0.0, "Dy": 0.0}, "lowest_empty_state_shares": {"Si": 0.03, "O": 0.61, "Hf": 0.13, "Ge": 0.21, "Dy": 0.02}, "threshold_shift_V": -0.004, "largest_force_left_eV_per_angstrom": 0.102, "dopants": {"Dy": {"effective_coordination_number": 6.33, "oxygen_bond_angstrom": 2.32, "share_of_its_oxygens_on_Si": 0.36, "share_of_its_oxygens_on_Hf": 0.57}, "Ge": {"effective_coordination_number": 4.1, "oxygen_bond_angstrom": 1.771, "share_of_its_oxygens_on_Si": 0.14, "share_of_its_oxygens_on_Hf": 0.62}}, "Si_O_Si_bridges": 45, "oxygens_on_one_Si": 7, "O_O_bonds": 0}, "structure_from_the_learned_potentials": {"cell_angstrom": [10.5, 10.5, 29.0], "elements": "Si O O O O O O O O O Si Si O Si O O O O O Si O O Si Si Si O O Si O O O O O Si Si Si Si O O O Si O Si O O Si O Si O O O O O O O Si Si O O Si O Si Si O O Si O O O O O Si Hf Hf O Hf Hf O O O Hf O Hf O O O O O O O O O O O Hf Hf O O O O O O O O O O O Hf O O O Hf O Hf Hf O Hf O O Hf O Hf Hf O O Hf O O Hf O O Hf Hf O Hf O O O Hf O Hf O O Hf Ge O Dy O Ge O O Ge O Ge O Ge O O O O O Dy Ge O O O O", "tags": "01001000000011111010000110011010001111010101011010101011001001100001111011121212221222222221112211222112122112121211121212221112211121211112122111111111111111111111111", "positions_angstrom": [[1.001, 0.464, 6.158], [0.423, 9.152, 9.978], [0.733, 9.462, 5.531], [10.414, 1.648, 5.816], [9.55, 8.908, 12.52], [9.079, 9.995, 8.495], [3.467, 5.588, 7.37], [7.79, 6.24, 5.17], [2.524, 7.428, 5.545], [0.857, 7.606, 7.483], [3.625, 1.691, 6.622], [9.263, 5.832, 5.753], [9.344, 1.864, 12.248], [1.2, 3.233, 16.484], [7.497, 2.136, 13.656], [7.814, 2.394, 10.188], [9.216, 10.408, 15.298], [1.061, 4.887, 7.72], [0.958, 1.844, 13.781], [0.24, 6.236, 8.113], [2.949, 3.075, 7.108], [9.174, 3.035, 7.85], [0.988, 7.881, 5.88], [8.332, 5.267, 11.173], [2.397, 3.819, 11.067], [4.939, 6.402, 5.222], [7.831, 2.153, 5.792], [0.301, 1.474, 11.553], [0.4, 6.367, 9.696], [4.55, 7.909, 7.302], [5.094, 2.439, 9.575], [6.599, 3.22, 7.85], [0.977, 0.293, 7.764], [2.572, 4.368, 7.983], [7.762, 2.475, 11.89], [0.03, 10.414, 9.024], [0.71, 6.214, 11.271], [7.518, 6.625, 11.415], [10.41, 6.859, 5.16], [7.473, 9.048, 10.342], [3.802, 6.824, 6.337], [0.978, 0.038, 12.049], [9.294, 2.764, 6.226], [8.2, 4.819, 9.597], [5.089, 1.95, 5.954], [6.569, 7.813, 10.896], [2.741, 4.074, 9.526], [7.906, 3.385, 8.827], [1.237, 2.766, 11.35], [3.947, 0.714, 7.855], [3.748, 3.178, 11.691], [9.305, 6.053, 7.377], [10.424, 1.181, 9.994], [6.349, 5.993, 7.332], [1.942, 5.241, 11.677], [4.665, 1.988, 11.082], [7.565, 9.588, 8.826], [6.233, 4.165, 5.395], [1.136, 7.648, 11.907], [6.339, 5.727, 5.725], [6.504, 0.295, 8.6], [5.033, 0.875, 9.037], [0.395, 9.072, 11.599], [2.498, 0.951, 5.71], [7.126, 8.416, 7.807], [6.422, 2.822, 6.263], [9.533, 4.225, 5.5], [9.821, 5.556, 11.791], [5.673, 7.261, 9.645], [6.03, 1.867, 12.009], [4.366, 0.438, 10.524], [5.906, 7.376, 8.037], [1.776, 3.156, 19.634], [0.372, 0.527, 18.212], [3.976, 1.334, 13.439], [8.844, 7.068, 23.411], [5.496, 0.071, 19.62], [1.84, 8.322, 21.827], [10.46, 1.873, 19.714], [1.844, 0.348, 22.022], [3.593, 9.734, 22.31], [5.343, 8.322, 21.829], [6.999, 6.736, 16.193], [0.096, 5.918, 23.835], [3.593, 3.111, 23.782], [8.843, 5.596, 22.025], [0.093, 8.358, 23.784], [5.342, 3.072, 21.825], [7.089, 3.11, 23.781], [7.092, 8.36, 23.786], [3.594, 0.671, 23.835], [9.259, 6.785, 15.297], [5.421, 6.412, 17.462], [8.694, 6.676, 19.553], [3.593, 4.483, 22.31], [0.093, 9.733, 22.313], [8.93, 3.989, 18.283], [2.601, 6.217, 16.146], [0.094, 3.11, 23.78], [7.092, 0.671, 23.84], [1.844, 3.073, 21.825], [7.148, 4.231, 20.237], [0.182, 4.529, 20.162], [3.594, 5.92, 23.838], [3.668, 9.637, 20.117], [8.842, 8.322, 21.829], [5.345, 0.347, 22.021], [9.416, 8.614, 14.458], [4.354, 1.68, 19.447], [5.342, 5.597, 22.022], [2.626, 2.778, 15.748], [7.093, 9.733, 22.315], [5.978, 0.036, 14.746], [1.845, 7.068, 23.409], [7.498, 10.188, 16.546], [7.735, 1.891, 16.397], [0.602, 6.193, 16.0], [8.842, 0.346, 22.026], [2.952, 7.016, 18.829], [5.344, 1.818, 23.409], [5.711, 0.06, 17.646], [8.843, 1.818, 23.41], [5.343, 7.068, 23.411], [7.092, 5.921, 23.835], [3.537, 4.158, 20.127], [5.394, 8.608, 14.02], [5.328, 2.661, 15.279], [0.094, 0.671, 23.836], [1.844, 1.82, 23.408], [0.13, 6.43, 17.854], [0.076, 9.367, 20.033], [2.073, 8.567, 19.596], [7.092, 4.484, 22.31], [2.584, 0.252, 15.641], [0.094, 4.484, 22.31], [5.489, 3.303, 17.7], [6.888, 1.693, 19.74], [1.549, 4.038, 17.831], [8.681, 8.638, 19.388], [1.846, 5.598, 22.019], [8.574, 2.718, 19.798], [3.589, 8.361, 23.78], [8.842, 3.072, 21.827], [5.39, 3.38, 19.72], [9.696, 5.418, 18.94], [8.92, 10.412, 18.1], [9.448, 2.049, 14.737], [1.526, 9.441, 17.916], [2.558, 8.972, 15.401], [5.616, 6.858, 14.818], [7.11, 9.508, 20.203], [3.77, 6.898, 17.268], [3.426, 8.784, 13.918], [5.769, 1.592, 13.93], [7.732, 4.093, 12.104], [6.636, 3.27, 16.357], [0.918, 8.269, 15.236], [2.144, 1.588, 18.425], [0.234, 1.913, 16.644], [5.739, 8.372, 12.138], [7.384, 4.759, 15.978], [4.007, 1.529, 17.186], [2.518, 1.546, 14.389], [0.34, 4.227, 15.51], [7.426, 8.589, 15.034], [3.81, 8.564, 16.582], [7.664, 8.319, 17.532]]}, "structure_after_r2SCAN": {"cell_angstrom": [10.5, 10.5, 29.0], "elements": "Si O O O O O O O O O Si Si O Si O O O O O Si O O Si Si Si O O Si O O O O O Si Si Si Si O O O Si O Si O O Si O Si O O O O O O O Si Si O O Si O Si Si O O Si O O O O O Si Hf Hf O Hf Hf O O O Hf O Hf O O O O O O O O O O O Hf Hf O O O O O O O O O O O Hf O O O Hf O Hf Hf O Hf O O Hf O Hf Hf O O Hf O O Hf O O Hf Hf O Hf O O O Hf O Hf O O Hf Ge O Dy O Ge O O Ge O Ge O Ge O O O O O Dy Ge O O O O", "tags": "01001000000011111010000110011010001111010101011010101011001001100001111011121212221222222221112211222112122112121211121212221112211121211112122111111111111111111111111", "positions_angstrom": [[1.001, 0.464, 6.158], [0.431, 9.143, 9.958], [0.733, 9.462, 5.531], [10.414, 1.648, 5.816], [9.579, 8.926, 12.504], [9.079, 9.995, 8.495], [3.467, 5.588, 7.37], [7.79, 6.24, 5.17], [2.524, 7.428, 5.545], [0.857, 7.606, 7.483], [3.625, 1.691, 6.622], [9.263, 5.832, 5.753], [9.414, 1.9, 12.223], [1.312, 3.25, 16.443], [7.577, 2.058, 13.617], [7.836, 2.386, 10.18], [9.336, 10.44, 15.253], [1.061, 4.887, 7.72], [1.037, 1.841, 13.749], [0.24, 6.236, 8.113], [2.949, 3.075, 7.108], [9.174, 3.035, 7.85], [0.988, 7.881, 5.88], [8.334, 5.259, 11.177], [2.432, 3.828, 11.059], [4.939, 6.402, 5.222], [7.831, 2.153, 5.792], [0.349, 1.472, 11.524], [0.39, 6.37, 9.694], [4.55, 7.909, 7.302], [5.098, 2.439, 9.564], [6.599, 3.22, 7.85], [0.977, 0.293, 7.764], [2.572, 4.368, 7.983], [7.811, 2.47, 11.879], [0.03, 10.407, 9.015], [0.717, 6.205, 11.262], [7.518, 6.614, 11.417], [10.41, 6.859, 5.16], [7.491, 9.037, 10.337], [3.802, 6.824, 6.337], [1.015, 0.032, 12.015], [9.294, 2.764, 6.226], [8.199, 4.816, 9.601], [5.089, 1.95, 5.954], [6.582, 7.807, 10.89], [2.772, 4.091, 9.522], [7.906, 3.385, 8.827], [1.289, 2.754, 11.306], [3.947, 0.714, 7.855], [3.783, 3.197, 11.685], [9.305, 6.053, 7.377], [10.441, 1.177, 9.977], [6.349, 5.993, 7.332], [1.953, 5.239, 11.674], [4.69, 1.996, 11.081], [7.565, 9.588, 8.826], [6.233, 4.165, 5.395], [1.142, 7.639, 11.895], [6.339, 5.727, 5.725], [6.504, 0.295, 8.6], [5.034, 0.873, 9.038], [0.419, 9.07, 11.576], [2.498, 0.951, 5.71], [7.126, 8.416, 7.807], [6.422, 2.822, 6.263], [9.533, 4.225, 5.5], [9.831, 5.544, 11.784], [5.678, 7.261, 9.644], [6.065, 1.897, 11.993], [4.393, 0.442, 10.534], [5.906, 7.376, 8.037], [1.93, 3.17, 19.578], [0.531, 0.538, 18.174], [4.045, 1.336, 13.403], [9.014, 7.085, 23.353], [5.646, 0.089, 19.572], [2.01, 8.34, 21.768], [10.616, 1.902, 19.657], [2.013, 0.365, 21.963], [3.762, 9.752, 22.252], [5.512, 8.34, 21.77], [7.162, 6.732, 16.12], [0.266, 5.936, 23.776], [3.762, 3.129, 23.723], [9.013, 5.613, 21.967], [0.263, 8.375, 23.725], [5.511, 3.089, 21.767], [7.259, 3.128, 23.722], [7.262, 8.378, 23.728], [3.764, 0.689, 23.777], [9.379, 6.806, 15.304], [5.587, 6.41, 17.39], [8.855, 6.705, 19.5], [3.763, 4.5, 22.252], [0.263, 9.75, 22.255], [9.089, 4.022, 18.224], [2.742, 6.24, 16.086], [0.263, 3.127, 23.721], [7.262, 0.688, 23.781], [2.013, 3.09, 21.767], [7.312, 4.248, 20.174], [0.345, 4.562, 20.109], [3.763, 5.938, 23.779], [3.819, 9.661, 20.062], [9.012, 8.34, 21.77], [5.515, 0.364, 21.963], [9.518, 8.637, 14.444], [4.512, 1.7, 19.368], [5.512, 5.614, 21.964], [2.73, 2.788, 15.702], [7.262, 9.75, 22.257], [6.04, 0.028, 14.713], [2.014, 7.085, 23.35], [7.624, 10.197, 16.512], [7.845, 1.898, 16.372], [0.742, 6.213, 15.974], [9.012, 0.364, 21.968], [3.153, 7.055, 18.757], [5.513, 1.835, 23.35], [5.846, 0.068, 17.599], [9.012, 1.836, 23.352], [5.512, 7.085, 23.353], [7.261, 5.939, 23.777], [3.695, 4.169, 20.072], [5.461, 8.602, 14.007], [5.432, 2.666, 15.237], [0.263, 0.688, 23.777], [2.014, 1.837, 23.35], [0.322, 6.468, 17.836], [0.242, 9.403, 19.971], [2.242, 8.571, 19.54], [7.261, 4.501, 22.252], [2.687, 0.26, 15.61], [0.264, 4.501, 22.251], [5.619, 3.326, 17.644], [7.042, 1.714, 19.687], [1.679, 4.057, 17.783], [8.838, 8.668, 19.332], [2.015, 5.615, 21.96], [8.724, 2.741, 19.738], [3.759, 8.379, 23.722], [9.012, 3.09, 21.768], [5.546, 3.399, 19.663], [9.855, 5.445, 18.892], [9.08, 10.425, 18.043], [9.539, 2.082, 14.711], [1.71, 9.453, 17.863], [2.664, 8.983, 15.372], [5.781, 6.842, 14.75], [7.275, 9.542, 20.145], [3.941, 6.904, 17.188], [3.492, 8.767, 13.868], [5.832, 1.579, 13.889], [7.75, 4.084, 12.113], [6.753, 3.28, 16.294], [1.02, 8.289, 15.214], [2.297, 1.609, 18.367], [0.348, 1.932, 16.612], [5.76, 8.388, 12.124], [7.532, 4.743, 15.884], [4.155, 1.55, 17.128], [2.596, 1.552, 14.36], [0.459, 4.253, 15.471], [7.537, 8.61, 15.004], [3.99, 8.564, 16.482], [7.816, 8.337, 17.487]]}, "notes_on_the_results": {"known_limit": "Where our DFT code holds a lanthanide's 4f shell in the core, it uses pslibrary's PAW files with an added f projector. That projector was set by agreement with VASP, so a repeat in VASP isn't wholly independent. "}, "run_times": ["melt and quench of 2 cells with the learned potential PET-MAD, 64 runs (167 atoms): 2,056 to 4,812 s each on 4 vCPUs (AMD EPYC, Intel Xeon).", "r²SCAN relaxation in our DFT code, 127 runs (167 atoms): 103 to 2,742 s each on 16 vCPUs (AMD EPYC, Intel Xeon).", "HSE06 single point in our DFT code, 4 runs (167 atoms): 572 to 2,752 s each on 16 vCPUs (AMD EPYC, Intel Xeon)."]}